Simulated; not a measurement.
{"step": "AlH2(EtCp)* → AlH2* + (EtCp)*", "abbreviations": {"EtCp": "ethylcyclopentadienyl, C7H9"}, "face": "RuAl(100)", "about": "Part of a network of reactions for the thermal atomic layer deposition of RuAl on itself. The slab was cut from the crystal at rev-vdW-DF2's lattice (a = 2.993 Å), and is 8.8 Å thick, with its lowest 57% of atoms held and Al outermost. In rev-vdW-DF2 it had the lowest surface energy of 8 endings of 5 low-index faces that aren't polar, each in its smallest cell, at chemical potentials midway between those of the film's equilibria with its two neighbouring solids. In rev-vdW-DF2's tests of this slab with Cl, CO and an adatom, a finer k-mesh than the energies' moved an energy of adsorption by up to 0.02 eV (0.9%), a wider cell (where the site was the same) by 0.02 eV (0.9%), and more held layers by 0.02 eV (1.2%), where the percentages are of those energies' mean size.", "method": "Plane-wave PAW DFT in our DFT code. rev-vdW-DF2 made the structures and vibrations, from starts that learned potentials proposed, and r²SCAN+rVV10, optB88-vdW and RPBE are single points on those structures. optB88-vdW is close kin to rev-vdW-DF2, so their agreement shows little, and RPBE has no dispersion, so it binds large fragments too weakly. A star marks what is adsorbed. Each fragment is alone in its cell on a clean face, where a film that grows is crowded and rough. Energies are electronic, with no zero-point energy unless they say so. The slab is Al48Ru36, with its lowest 48 atoms held, in a cell of 1.07 nm² by 27.5 Å, with a dipole correction. Its k-mesh is 2×2 shifted for structures and 3×3 for energies, which are extrapolated from a Gaussian smearing of 0.2 eV. Each energy had a search for lower electronic states. rev-vdW-DF2's also tested for a magnet, and the other methods have spin only where it found one. Wavenumbers are with the slab held still, so by the reduced mass the stretch of a bond to one of its atoms is too low, by up to about half where that atom is much the lighter. Reactants and products are each at their lowest found, and apart, from runs that aren't among those timed here. Free molecules and solids were relaxed in rev-vdW-DF2 too, in cells and meshes of their own, and each method has one cutoff for them and the slab. Atoms count as bonded within 1.22 times the sum of their covalent radii plus 0.1 Å, and hollows of different stacking aren't told apart.", "search": "The learned potential PET-MAD began 32 scans, and refined the lowest, which it also tried at 24 other places. Another learned potential climbed from 32 copies of the lowest tops. DFT tried 3 of the lowest paths, and a lower one may exist. Moves between sites and conformers are taken to be faster than the step. One calculator jumped between all these structures, which is the likely cause of any warning on its trajectory's energy.", "known_errors": ["Against 15 barriers of small molecules on Ru, Rh, Ir and NiAl, derived from measurements (three are those of functionals that match molecular beams, one of them RPBE), the mean absolute error was 0.41 eV (46% of the mean size) in rev-vdW-DF2, 0.50 (55%) in r²SCAN+rVV10, 0.35 (39%) in optB88-vdW and 0.16 (18%) in RPBE. On average rev-vdW-DF2 put the 7 from the gas 0.56 eV (77%) too low, the 5 splittings on the surface 0.29 eV (31%) too low and the 3 recombinations 0.28 eV (22%) too high. In rev-vdW-DF2, 29 differences between them of over 0.2 eV (0.87 on average) were 58% off, and 86% had the right sign. So rev-vdW-DF2 missed our pass mark (0.2 eV and 25%, with differences under 50% off and 85% right in sign). RPBE met it. Trends between faces are barely tested. No measured case had a halogen, a precursor or a large ligand, or was on Mo or a silicide.", "In all 26 whole reactions that were checked against tabulated enthalpies (of metal halides, carbonyls and RuO₄), all four methods put the way from the gaseous precursor to the film too far uphill, by a mean 1.6 to 1.9 eV a molecule (47% to 57% of the mean size). Their spread doesn't show this error, and how it's shared among the steps is unknown.", "A random 162 steps were searched again on PET-MAD alone, about three times as hard and from another seed. In rev-vdW-DF2 its top was over 0.1 eV lower (about 14% of a typical barrier) in 24, and that much higher in 11. Only 10 of the lower ones were converged saddles that lead to the products, and those were at most 0.5 eV lower.", "As a test of the program alone, VASP made r²SCAN+rVV10 single points on the same structures for 1099 steps of smaller fragments without spin. Its barriers differed from our DFT code's by a mean 0.004 eV (0.6% of their mean size), and by at most 0.03."], "outcome": "The top is a saddle that was converged on DFT's forces, with a negative curvature along its mode. DFT relaxations from its two sides gave the structures before and after it. Those could stop at 0.05 eV/Å, so either may be a shelf and no true minimum.", "top_above_the_reactants_eV": {"rev-vdW-DF2": 0.73, "r²SCAN+rVV10": 0.9, "optB88-vdW": 0.77, "RPBE": 0.85, "range": "0.17 eV, 21% of their mean size (0.17 eV without RPBE)"}, "top_above_the_free_molecule_eV": {"rev-vdW-DF2": -1.9, "r²SCAN+rVV10": -1.94, "optB88-vdW": -1.89, "RPBE": -0.65, "range": "1.29 eV, 81% of their mean size (0.05 eV without RPBE)", "signs": "agree"}, "reaction_energy_eV": {"rev-vdW-DF2": 0.19, "r²SCAN+rVV10": 0.5, "optB88-vdW": 0.2, "RPBE": 0.17, "range": "0.33 eV, 125% of their mean size (0.31 eV without RPBE)", "signs": "agree"}, "rates": {"about": "By transition-state theory, at kT/h over the highest in free energy of the top and the two sides, with no tunnelling, diffusion or count of equivalent paths. Where two fragments meet, a constant is per site, and is to be multiplied by both coverages. The adsorbate's atoms vibrate harmonically on a rigid slab, with imaginary modes and those under 50 cm⁻¹ raised to that, which understates the entropy of what is loosely bound.", "°C": [200, 300, 400], "forward": {"rev-vdW-DF2_zero_point_change_to_the_top_eV": -0.09, "rev-vdW-DF2_prefactor_over_the_top_at_300_°C_per_s": "3.1e+12", "log10_rate_constant_per_s": {"rev-vdW-DF2": [5.6, 6.8, 7.7], "r²SCAN+rVV10": [3.8, 5.3, 6.5], "optB88-vdW": [5.2, 6.5, 7.4], "RPBE": [4.3, 5.8, 6.8], "range": [1.8, 1.5, 1.2], "range_without_RPBE": [1.8, 1.5, 1.2]}}, "backward": {"rev-vdW-DF2_zero_point_change_to_the_top_eV": -0.04, "rev-vdW-DF2_prefactor_over_the_top_at_300_°C_per_s": "1.2e+12", "log10_rate_constant_per_s": {"rev-vdW-DF2": [6.7, 7.7, 8.3], "r²SCAN+rVV10": [8.2, 8.9, 9.4], "optB88-vdW": [6.4, 7.4, 8.1], "RPBE": [5.2, 6.4, 7.3], "range": [3.0, 2.5, 2.1], "range_without_RPBE": [1.8, 1.5, 1.3]}}, "from_the_gas": {"about": "Of an ideal gas that is trapped at every collision, and then either leaves or takes this step, on 15 sites a nm².", "collisions_per_site_and_s_at_10_Pa": [7300.0, 6600.0, 6100.0], "log10_chance_per_collision": {"rev-vdW-DF2": [0.0, 0.0, 0.0], "r²SCAN+rVV10": [0.0, 0.0, 0.0], "optB88-vdW": [0.0, 0.0, 0.0], "RPBE": [-0.1, -0.6, -1.3], "range": [0.1, 0.6, 1.3], "range_without_RPBE": [0.0, 0.0, 0.0]}}}, "in_rev-vdW-DF2": {"apart": {"AlH2(EtCp)*": "Al to 4 Al and 1 Ru; H to 1 Al (×2)", "AlH2*": "Al to 4 Al and 1 Ru; H to 1 Al (×2)", "(EtCp)*": "C to 1 Al"}, "along_the_path": {"before": {"eV_against_the_top_on_the_structures_mesh": -0.68, "parting_Al1–C16_Å": 2.06, "bonded": "Al to 4 Al and 1 Ru; H to 1 Al (×2)"}, "top": {"eV_against_the_top_on_the_structures_mesh": 0.0, "parting_Al1–C16_Å": 2.73, "bonded": "Al to 4 Al and 1 Ru; C to 1 Al; H to 1 Al (×2)"}, "after": {"eV_against_the_top_on_the_structures_mesh": -0.21, "parting_Al1–C16_Å": 3.53, "bonded": "Al to 4 Al and 1 Ru; C to 1 Al (×2); H to 1 Al (×2)"}}, "at_the_top": {"bonds_to_the_slab_Å": {"Al1–Ru(s)": [2.52], "Al1–Al(s)": [2.57, 2.58, 2.77, 2.81], "C10–Al(s)": [2.32], "H18–Al(s)": [1.88], "H19–Al(s)": [1.87]}, "own_bonds_Å": {"C2–C6": 1.53, "C6–C9": 1.5, "C9–C10": 1.44, "C10–C12": 1.45, "C12–C14": 1.39, "C9–C16": 1.42, "C14–C16": 1.44, "Al1–H18": 1.73, "Al1–H19": 1.73}, "bader_charge_e": -0.88, "bader_charges_e": {"Al1": 1.58, "C2": 0.02, "C6": 0.05, "C9": -0.07, "C10": -0.38, "C12": -0.12, "C14": -0.08, "C16": -0.21}, "work_function_eV": {"clean": 3.36, "with_it": 3.37}, "d_band_centre_of_the_bonded_atoms_when_clean_eV": -1.24, "largest_move_of_a_slab_atom_Å": 0.25, "wavenumbers_cm-1": "64i 48 54 79 124 142 190 202 223 226 237 273 287 413 561 578 581 603 629 671 716 733 751 792 814 851 888 968 970 984 1010 1040 1045 1066 1154 1195 1235 1278 1323 1355 1356 1364 1367 1392 1411 1443 1447 1451 2819 2904 2928 2991 3006 3040 3042 3069 3111", "structure_Å": "Al1 0.00 0.00 1.51; C2 2.98 2.18 3.54; H3 2.23 2.34 2.74; H4 2.43 1.89 4.45; H5 3.47 3.15 3.74; C6 4.00 1.13 3.14; H7 4.60 1.50 2.28; H8 4.74 1.00 3.96; C9 3.45 -0.22 2.81; C10 4.26 -1.36 2.45; H11 5.34 -1.37 2.64; C12 3.42 -2.53 2.63; H13 3.77 -3.57 2.57; C14 2.14 -2.13 2.97; H15 1.29 -2.78 3.16; C16 2.14 -0.69 3.06; H17 1.39 -0.10 3.61; H18 -0.17 1.66 1.94; H19 -1.62 -0.43 1.93; Ru(s) 0.14 -0.06 -1.01; Al(s) -0.27 2.17 0.14; Al(s) 2.36 0.34 0.01; Al(s) -2.10 -0.53 0.12; Al(s) 0.62 -2.25 0.01; Al(s) 4.65 -1.31 0.17"}}, "notes": ["No barrier was sought between the gas and its adsorbed state."], "run_times": ["a search for a fragment's poses with the learned potential PET-MAD (103 atoms): 1,065 s on 16 vCPUs (AMD EPYC).", "a search for a step's saddles with the learned potential PET-MAD (103 atoms): 1,466 s on 16 vCPUs (AMD EPYC).", "rev-vdW-DF2 search for a saddle and its ends in our DFT code, with the learned potential PET-MAD choosing the steps, 2 runs (103 atoms): 364 to 964 s each on 16 vCPUs (AMD EPYC).", "rev-vdW-DF2 relaxation of a slab in our DFT code (84 atoms): 28 s on 16 vCPUs (AMD EPYC).", "rev-vdW-DF2 single point on a slab in our DFT code, with a search for lower electronic states, 3 runs (84 to 103 atoms): 16 to 286 s each on 16 vCPUs (AMD EPYC).", "r²SCAN+rVV10 single point on a slab in our DFT code, with a search for lower electronic states, 2 runs (84 to 103 atoms): 105 to 187 s each on 16 vCPUs (AMD EPYC).", "optB88-vdW single point on a slab in our DFT code, with a search for lower electronic states, 2 runs (84 to 103 atoms): 30 to 74 s each on 16 vCPUs (AMD EPYC).", "RPBE single point on a slab in our DFT code, with a search for lower electronic states, 2 runs (84 to 103 atoms): 25 to 42 s each on 16 vCPUs (AMD EPYC).", "searches for saddles and their ends with a learned potential, and not DFT (103 atoms): 22 s on one shared H100.", "rev-vdW-DF2 force constants of an adsorbate by finite differences in our DFT code, 4 runs (103 atoms): 335 to 809 s each on 16 vCPUs (AMD EPYC)."]}